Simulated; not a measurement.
{"formula": "CaF2", "space_group": "Fm-3m", "property": "optical phonons", "units": {"highest phonon at Γ with LO–TO splitting": "cm⁻¹", "LO phonon at Γ": "cm⁻¹", "highest phonon at Γ without LO–TO splitting": "cm⁻¹", "TO phonon at Γ": "cm⁻¹"}, "notes": ["The starting structure is a measured one from the Crystallography Open Database, with 3 atoms in the primitive cell.", "A method without structure_from relaxed the crystal itself. Its time sums all of its runs on this crystal, with any search of magnetic orders. A method with structure_from starts from that ground state, whose runs its time leaves out, and so does one with relaxed_again_from, which then relaxes the crystal by its own method. Runs on elements and free atoms, which many crystals share, are mostly left out too. Machines differ, so like runs' times can differ severalfold. K-points are counted before symmetry."], "calculated": {"learned potentials": [{"method": "PET-MAD, harmonic, on a structure that the potential relaxed and DFT didn't", "program": "the learned potential PET-MAD", "relaxed_again_from": "r²SCAN", "calculation": "harmonic phonons in a learned potential", "values": {"highest phonon at Γ without LO–TO splitting": 317}, "vCPU_hours": 0.034, "longest_run": "phonopy, phonon spectrum and thermal properties from given force constants (3 atoms): 2 s on 4 vCPUs (Intel Xeon)"}, {"method": "PET-OMAD, harmonic, on a structure that the potential relaxed and DFT didn't", "program": "the learned potential PET-OMAD", "relaxed_again_from": "r²SCAN", "calculation": "harmonic phonons in a learned potential", "values": {"highest phonon at Γ without LO–TO splitting": 317}, "vCPU_hours": 0.024, "longest_run": "phonopy, phonon spectrum and thermal properties from given force constants (3 atoms): 2 s on 4 vCPUs (Intel Xeon)"}, {"method": "PET-OMat, harmonic, on a structure that the potential relaxed and DFT didn't", "program": "the learned potential PET-OMat", "relaxed_again_from": "r²SCAN", "calculation": "harmonic phonons in a learned potential", "values": {"highest phonon at Γ without LO–TO splitting": 306}, "vCPU_hours": 0.026, "longest_run": "phonopy, phonon spectrum and thermal properties from given force constants (3 atoms): 2 s on 4 vCPUs (Intel Xeon)"}], "the local density approximation": [{"method": "LDA", "program": "our DFT code", "structure_from": "LDA", "calculation": "the dielectric response", "values": {"highest phonon at Γ with LO–TO splitting": 487, "LO phonon at Γ": 487}, "vCPU_hours": 0.0044, "longest_run": "Our DFT code, LDA DFPT Γ-point phonons, permittivity and Born charges with their ground state (3 atoms, 6×6×6 k-mesh): 4 s on 4 vCPUs (Intel Xeon)"}, {"method": "LDA", "program": "our DFT code", "structure_from": "LDA", "calculation": "lattice dynamics at Γ", "values": {"highest phonon at Γ without LO–TO splitting": 339, "TO phonon at Γ": 278}, "vCPU_hours": 0.0022, "longest_run": "Our DFT code, LDA DFPT Γ-point phonons with their ground state (3 atoms, 6×6×6 k-mesh): 2 s on 4 vCPUs (Intel Xeon)"}], "GGAs": [{"method": "AM05", "program": "VASP 6.6.1", "structure_from": "AM05", "calculation": "lattice dynamics at Γ", "values": {"highest phonon at Γ without LO–TO splitting": 311, "TO phonon at Γ": 235}}, {"method": "BLYP", "program": "our DFT code", "structure_from": "BLYP", "calculation": "the dielectric response", "values": {"highest phonon at Γ with LO–TO splitting": 443, "LO phonon at Γ": 443}, "vCPU_hours": 0.01, "longest_run": "Our DFT code, BLYP DFPT Γ-point phonons, permittivity and Born charges with their ground state (3 atoms, 6×6×6 k-mesh): 9 s on 4 vCPUs (Intel Xeon)"}, {"method": "BLYP", "program": "our DFT code", "structure_from": "BLYP", "calculation": "lattice dynamics at Γ", "values": {"highest phonon at Γ without LO–TO splitting": 303, "TO phonon at Γ": 224}, "vCPU_hours": 0.012, "longest_run": "Our DFT code, BLYP DFPT Γ-point phonons with their ground state (3 atoms, 6×6×6 k-mesh): 11 s on 4 vCPUs (Intel Xeon)"}, {"method": "PBE", "program": "our DFT code", "structure_from": "PBE", "calculation": "the dielectric response", "values": {"highest phonon at Γ with LO–TO splitting": 448, "LO phonon at Γ": 448}, "vCPU_hours": 0.0033, "longest_run": "Our DFT code, PBE DFPT Γ-point phonons, permittivity and Born charges with their ground state (3 atoms, 6×6×6 k-mesh): 3 s on 4 vCPUs (Intel Xeon)"}, {"method": "PBE", "program": "our DFT code", "structure_from": "PBE", "calculation": "lattice dynamics at Γ", "values": {"highest phonon at Γ without LO–TO splitting": 306, "TO phonon at Γ": 228}, "vCPU_hours": 0.0022, "longest_run": "Our DFT code, PBE DFPT Γ-point phonons with their ground state (3 atoms, 6×6×6 k-mesh): 2 s on 4 vCPUs (Intel Xeon)"}, {"method": "PBEsol", "program": "our DFT code", "structure_from": "PBEsol", "calculation": "the dielectric response", "values": {"highest phonon at Γ with LO–TO splitting": 465, "LO phonon at Γ": 465}, "vCPU_hours": 0.013, "longest_run": "Our DFT code, PBEsol DFPT Γ-point phonons, permittivity and Born charges with their ground state (3 atoms, 6×6×6 k-mesh): 12 s on 4 vCPUs (Intel Xeon)"}, {"method": "PBEsol", "program": "our DFT code", "structure_from": "PBEsol", "calculation": "lattice dynamics at Γ", "values": {"highest phonon at Γ without LO–TO splitting": 319, "TO phonon at Γ": 249}, "vCPU_hours": 0.017, "longest_run": "Our DFT code, PBEsol DFPT Γ-point phonons with their ground state (3 atoms, 6×6×6 k-mesh): 15 s on 4 vCPUs (Intel Xeon)"}, {"method": "revPBE", "program": "our DFT code", "structure_from": "revPBE", "calculation": "the dielectric response", "values": {"highest phonon at Γ with LO–TO splitting": 434, "LO phonon at Γ": 434}, "vCPU_hours": 0.0078, "longest_run": "Our DFT code, revPBE DFPT Γ-point phonons, permittivity and Born charges with their ground state (3 atoms, 6×6×6 k-mesh): 7 s on 4 vCPUs (Intel Xeon)"}, {"method": "revPBE", "program": "our DFT code", "structure_from": "revPBE", "calculation": "lattice dynamics at Γ", "values": {"highest phonon at Γ without LO–TO splitting": 292, "TO phonon at Γ": 205}, "vCPU_hours": 0.0067, "longest_run": "Our DFT code, revPBE DFPT Γ-point phonons with their ground state (3 atoms, 6×6×6 k-mesh): 6 s on 4 vCPUs (Intel Xeon)"}, {"method": "RPBE", "program": "our DFT code", "structure_from": "RPBE", "calculation": "the dielectric response", "values": {"highest phonon at Γ with LO–TO splitting": 430, "LO phonon at Γ": 430}, "vCPU_hours": 0.024, "longest_run": "Our DFT code, RPBE DFPT Γ-point phonons, permittivity and Born charges with their ground state (3 atoms, 6×6×6 k-mesh): 22 s on 4 vCPUs (Intel Xeon)"}, {"method": "RPBE", "program": "our DFT code", "structure_from": "RPBE", "calculation": "lattice dynamics at Γ", "values": {"highest phonon at Γ without LO–TO splitting": 288, "TO phonon at Γ": 199}, "vCPU_hours": 0.0033, "longest_run": "Our DFT code, RPBE DFPT Γ-point phonons with their ground state (3 atoms, 6×6×6 k-mesh): 3 s on 4 vCPUs (Intel Xeon)"}], "GGAs with dispersion forces": [{"method": "BEEF-vdW", "program": "VASP 6.6.1", "structure_from": "BEEF-vdW", "calculation": "lattice dynamics at Γ", "values": {"highest phonon at Γ without LO–TO splitting": 298, "TO phonon at Γ": 215}}, {"method": "optB86b-vdW", "program": "VASP 6.6.1", "structure_from": "optB86b-vdW", "calculation": "lattice dynamics at Γ", "values": {"highest phonon at Γ without LO–TO splitting": 323, "TO phonon at Γ": 253}}, {"method": "optB88-vdW", "program": "VASP 6.6.1", "structure_from": "optB88-vdW", "calculation": "lattice dynamics at Γ", "values": {"highest phonon at Γ without LO–TO splitting": 325, "TO phonon at Γ": 255}}, {"method": "PBE+D3", "program": "our DFT code", "structure_from": "PBE+D3", "calculation": "the dielectric response", "values": {"highest phonon at Γ with LO–TO splitting": 459, "LO phonon at Γ": 459}, "vCPU_hours": 0.0044, "longest_run": "Our DFT code, PBE+D3 DFPT Γ-point phonons, permittivity and Born charges with their ground state (3 atoms, 6×6×6 k-mesh): 4 s on 4 vCPUs (Intel Xeon)"}, {"method": "PBE+D3", "program": "our DFT code", "structure_from": "PBE+D3", "calculation": "lattice dynamics at Γ", "values": {"highest phonon at Γ without LO–TO splitting": 317, "TO phonon at Γ": 243}, "vCPU_hours": 0.0022, "longest_run": "Our DFT code, PBE+D3 DFPT Γ-point phonons with their ground state (3 atoms, 6×6×6 k-mesh): 2 s on 4 vCPUs (Intel Xeon)"}, {"method": "rev-vdW-DF2", "program": "VASP 6.6.1", "structure_from": "rev-vdW-DF2", "calculation": "lattice dynamics at Γ", "values": {"highest phonon at Γ without LO–TO splitting": 321, "TO phonon at Γ": 251}}, {"method": "revPBE+D3", "program": "our DFT code", "structure_from": "revPBE+D3", "calculation": "the dielectric response", "values": {"highest phonon at Γ with LO–TO splitting": 454, "LO phonon at Γ": 454}, "vCPU_hours": 0.0089, "longest_run": "Our DFT code, revPBE+D3 DFPT Γ-point phonons, permittivity and Born charges with their ground state (3 atoms, 6×6×6 k-mesh): 8 s on 4 vCPUs (Intel Xeon)"}, {"method": "revPBE+D3", "program": "our DFT code", "structure_from": "revPBE+D3", "calculation": "lattice dynamics at Γ", "values": {"highest phonon at Γ without LO–TO splitting": 312, "TO phonon at Γ": 233}, "vCPU_hours": 0.013, "longest_run": "Our DFT code, revPBE+D3 DFPT Γ-point phonons with their ground state (3 atoms, 6×6×6 k-mesh): 12 s on 4 vCPUs (Intel Xeon)"}, {"method": "rVV10", "program": "VASP 6.6.1", "structure_from": "rVV10", "calculation": "lattice dynamics at Γ", "values": {"highest phonon at Γ without LO–TO splitting": 323, "TO phonon at Γ": 257}}, {"method": "vdW-DF-cx", "program": "VASP 6.6.1", "structure_from": "vdW-DF-cx", "calculation": "lattice dynamics at Γ", "values": {"highest phonon at Γ without LO–TO splitting": 321, "TO phonon at Γ": 250}}, {"method": "vdW-DF2", "program": "VASP 6.6.1", "structure_from": "vdW-DF2", "calculation": "lattice dynamics at Γ", "values": {"highest phonon at Γ without LO–TO splitting": 315, "TO phonon at Γ": 245}}, {"method": "vdW-DF3-opt2", "program": "VASP 6.6.1", "structure_from": "vdW-DF3-opt2", "calculation": "lattice dynamics at Γ", "values": {"highest phonon at Γ without LO–TO splitting": 324, "TO phonon at Γ": 255}}], "meta-GGAs": [{"method": "LAK", "program": "VASP 6.6.1", "structure_from": "LAK", "calculation": "lattice dynamics at Γ", "values": {"highest phonon at Γ without LO–TO splitting": 335, "TO phonon at Γ": 275}}, {"method": "MS2", "program": "VASP 6.6.1", "structure_from": "MS2", "calculation": "lattice dynamics at Γ", "values": {"highest phonon at Γ without LO–TO splitting": 322, "TO phonon at Γ": 254}}, {"method": "OFR2", "program": "VASP 6.6.1", "structure_from": "OFR2", "calculation": "lattice dynamics at Γ", "values": {"highest phonon at Γ without LO–TO splitting": 326, "TO phonon at Γ": 258}}, {"method": "revTPSS", "program": "VASP 6.6.1", "structure_from": "revTPSS", "calculation": "lattice dynamics at Γ", "values": {"highest phonon at Γ without LO–TO splitting": 314, "TO phonon at Γ": 246}}, {"method": "r²SCAN", "program": "our DFT code", "structure_from": "r²SCAN", "calculation": "the dielectric response", "values": {"highest phonon at Γ with LO–TO splitting": 476, "LO phonon at Γ": 476}, "vCPU_hours": 0.01, "longest_run": "Our DFT code, r²SCAN DFPT Γ-point phonons, permittivity and Born charges with their ground state (3 atoms, 6×6×6 k-mesh): 9 s on 4 vCPUs (Intel Xeon)"}, {"method": "r²SCAN", "program": "VASP 6.6.1", "structure_from": "r²SCAN", "calculation": "the dielectric response", "notes": ["VASP calculated the response to a field from finite fields, and the vibrations at Γ from displacements in r²SCAN, for the crystal as our DFT code relaxed it."], "values": {"highest phonon at Γ with LO–TO splitting": 471, "LO phonon at Γ": 471}}, {"method": "r²SCAN", "program": "our DFT code", "structure_from": "r²SCAN", "calculation": "lattice dynamics at Γ", "values": {"highest phonon at Γ without LO–TO splitting": 328, "TO phonon at Γ": 262}, "vCPU_hours": 0.017, "longest_run": "Our DFT code, r²SCAN DFPT Γ-point phonons with their ground state (3 atoms, 6×6×6 k-mesh): 15 s on 4 vCPUs (Intel Xeon)"}, {"method": "r²SCAN+D3", "program": "our DFT code", "structure_from": "r²SCAN+D3", "calculation": "the dielectric response", "values": {"highest phonon at Γ with LO–TO splitting": 481, "LO phonon at Γ": 481}, "vCPU_hours": 0.013, "longest_run": "Our DFT code, r²SCAN+D3 DFPT Γ-point phonons, permittivity and Born charges with their ground state (3 atoms, 6×6×6 k-mesh): 12 s on 4 vCPUs (Intel Xeon)"}, {"method": "r²SCAN+D3", "program": "our DFT code", "structure_from": "r²SCAN+D3", "calculation": "lattice dynamics at Γ", "values": {"highest phonon at Γ without LO–TO splitting": 333, "TO phonon at Γ": 269}, "vCPU_hours": 0.033, "longest_run": "Our DFT code, r²SCAN+D3 DFPT Γ-point phonons with their ground state (3 atoms, 6×6×6 k-mesh): 30 s on 4 vCPUs (Intel Xeon)"}, {"method": "r²SCAN+D4", "program": "our DFT code", "structure_from": "r²SCAN+D4", "calculation": "the dielectric response", "values": {"highest phonon at Γ with LO–TO splitting": 478, "LO phonon at Γ": 478}, "vCPU_hours": 0.014, "longest_run": "Our DFT code, r²SCAN+D4 finite-difference Γ-point phonons with their ground state (3 atoms, 6×6×6 k-mesh): 7 s on 4 vCPUs (Intel Xeon)"}, {"method": "r²SCAN+D4", "program": "our DFT code", "structure_from": "r²SCAN+D4", "calculation": "lattice dynamics at Γ", "values": {"highest phonon at Γ without LO–TO splitting": 331, "TO phonon at Γ": 266}, "vCPU_hours": 0.0078, "longest_run": "Our DFT code, r²SCAN+D4 finite-difference Γ-point phonons with their ground state (3 atoms, 6×6×6 k-mesh): 7 s on 4 vCPUs (Intel Xeon)"}, {"method": "r²SCAN+rVV10", "program": "our DFT code", "structure_from": "r²SCAN+rVV10", "calculation": "the dielectric response", "values": {"highest phonon at Γ with LO–TO splitting": 483, "LO phonon at Γ": 483}, "vCPU_hours": 0.11, "longest_run": "Our DFT code, r²SCAN+rVV10 finite-difference Γ-point phonons with their ground state (3 atoms, 6×6×6 k-mesh): 84 s on 4 vCPUs (Intel Xeon)"}, {"method": "r²SCAN+rVV10", "program": "our DFT code", "structure_from": "r²SCAN+rVV10", "calculation": "lattice dynamics at Γ", "values": {"highest phonon at Γ without LO–TO splitting": 334, "TO phonon at Γ": 272}, "vCPU_hours": 0.093, "longest_run": "Our DFT code, r²SCAN+rVV10 finite-difference Γ-point phonons with their ground state (3 atoms, 6×6×6 k-mesh): 84 s on 4 vCPUs (Intel Xeon)"}, {"method": "r²SCAN-L", "program": "VASP 6.6.1", "structure_from": "r²SCAN-L", "calculation": "lattice dynamics at Γ", "values": {"highest phonon at Γ without LO–TO splitting": 326, "TO phonon at Γ": 259}}, {"method": "SCAN", "program": "VASP 6.6.1", "structure_from": "SCAN", "calculation": "lattice dynamics at Γ", "values": {"highest phonon at Γ without LO–TO splitting": 333, "TO phonon at Γ": 268}}], "hybrid functionals": [{"method": "B3LYP", "program": "our DFT code", "structure_from": "B3LYP", "calculation": "the dielectric response", "values": {"highest phonon at Γ with LO–TO splitting": 463, "LO phonon at Γ": 463}, "vCPU_hours": 0.3, "longest_run": "Our DFT code, B3LYP DFPT Γ-point phonons with their ground state (3 atoms, 6×6×6 k-mesh): 45 s on 16 vCPUs (Intel Xeon)"}, {"method": "B3LYP", "program": "our DFT code", "structure_from": "B3LYP", "calculation": "lattice dynamics at Γ", "values": {"highest phonon at Γ without LO–TO splitting": 316, "TO phonon at Γ": 242}, "vCPU_hours": 0.2, "longest_run": "Our DFT code, B3LYP DFPT Γ-point phonons with their ground state (3 atoms, 6×6×6 k-mesh): 45 s on 16 vCPUs (Intel Xeon)"}, {"method": "HSE06", "program": "our DFT code", "structure_from": "HSE06", "calculation": "the dielectric response", "values": {"highest phonon at Γ with LO–TO splitting": 469, "LO phonon at Γ": 469}, "vCPU_hours": 0.13, "longest_run": "Our DFT code, HSE06 DFPT Γ-point phonons with their ground state (3 atoms, 6×6×6 k-mesh): 20 s on 16 vCPUs (AMD EPYC)"}, {"method": "HSE06", "program": "our DFT code", "structure_from": "HSE06", "calculation": "lattice dynamics at Γ", "values": {"highest phonon at Γ without LO–TO splitting": 318, "TO phonon at Γ": 245}, "vCPU_hours": 0.089, "longest_run": "Our DFT code, HSE06 DFPT Γ-point phonons with their ground state (3 atoms, 6×6×6 k-mesh): 20 s on 16 vCPUs (AMD EPYC)"}, {"method": "HSE06+D3", "program": "our DFT code", "structure_from": "HSE06+D3", "calculation": "the dielectric response", "values": {"highest phonon at Γ with LO–TO splitting": 483, "LO phonon at Γ": 483}, "vCPU_hours": 0.17, "longest_run": "Our DFT code, HSE06 single point (3 atoms, 4×4×4 k-mesh): 22 s on 16 vCPUs (Intel Xeon)"}, {"method": "HSE06+D3", "program": "our DFT code", "structure_from": "HSE06+D3", "calculation": "lattice dynamics at Γ", "values": {"highest phonon at Γ without LO–TO splitting": 332, "TO phonon at Γ": 264}, "vCPU_hours": 0.053, "longest_run": "Our DFT code, HSE06+D3 DFPT Γ-point phonons with their ground state (3 atoms, 6×6×6 k-mesh): 12 s on 16 vCPUs (Intel Xeon)"}, {"method": "HSEsol", "program": "our DFT code", "structure_from": "HSEsol", "calculation": "the dielectric response", "values": {"highest phonon at Γ with LO–TO splitting": 482, "LO phonon at Γ": 482}, "vCPU_hours": 0.14, "longest_run": "Our DFT code, HSEsol DFPT Γ-point phonons with their ground state (3 atoms, 6×6×6 k-mesh): 20 s on 16 vCPUs (Intel Xeon)"}, {"method": "HSEsol", "program": "our DFT code", "structure_from": "HSEsol", "calculation": "lattice dynamics at Γ", "values": {"highest phonon at Γ without LO–TO splitting": 329, "TO phonon at Γ": 263}, "vCPU_hours": 0.089, "longest_run": "Our DFT code, HSEsol DFPT Γ-point phonons with their ground state (3 atoms, 6×6×6 k-mesh): 20 s on 16 vCPUs (Intel Xeon)"}, {"method": "PBE0", "program": "our DFT code", "structure_from": "PBE0", "calculation": "the dielectric response", "values": {"highest phonon at Γ with LO–TO splitting": 469, "LO phonon at Γ": 469}, "vCPU_hours": 0.1, "longest_run": "Our DFT code, PBE0 DFPT Γ-point phonons with their ground state (3 atoms, 6×6×6 k-mesh): 16 s on 16 vCPUs (Intel Xeon)"}, {"method": "PBE0", "program": "our DFT code", "structure_from": "PBE0", "calculation": "lattice dynamics at Γ", "values": {"highest phonon at Γ without LO–TO splitting": 318, "TO phonon at Γ": 247}, "vCPU_hours": 0.071, "longest_run": "Our DFT code, PBE0 DFPT Γ-point phonons with their ground state (3 atoms, 6×6×6 k-mesh): 16 s on 16 vCPUs (Intel Xeon)"}, {"method": "r²SCAN0", "program": "our DFT code", "structure_from": "r²SCAN0", "calculation": "the dielectric response", "values": {"highest phonon at Γ with LO–TO splitting": 487, "LO phonon at Γ": 487}, "vCPU_hours": 0.16, "longest_run": "Our DFT code, r²SCAN0 DFPT permittivity and Born charges with their ground state (3 atoms, 4×4×4 k-mesh): 19 s on 16 vCPUs (Intel Xeon)"}, {"method": "r²SCAN0", "program": "our DFT code", "structure_from": "r²SCAN0", "calculation": "lattice dynamics at Γ", "values": {"highest phonon at Γ without LO–TO splitting": 334, "TO phonon at Γ": 271}, "vCPU_hours": 0.062, "longest_run": "Our DFT code, r²SCAN0 DFPT Γ-point phonons with their ground state (3 atoms, 6×6×6 k-mesh): 14 s on 16 vCPUs (Intel Xeon)"}, {"method": "r²SCANh", "program": "our DFT code", "structure_from": "r²SCANh", "calculation": "the dielectric response", "values": {"highest phonon at Γ with LO–TO splitting": 480, "LO phonon at Γ": 480}, "vCPU_hours": 0.11, "longest_run": "Our DFT code, r²SCANh DFPT Γ-point phonons with their ground state (3 atoms, 6×6×6 k-mesh): 18 s on 16 vCPUs (Intel Xeon)"}, {"method": "r²SCANh", "program": "our DFT code", "structure_from": "r²SCANh", "calculation": "lattice dynamics at Γ", "values": {"highest phonon at Γ without LO–TO splitting": 330, "TO phonon at Γ": 265}, "vCPU_hours": 0.08, "longest_run": "Our DFT code, r²SCANh DFPT Γ-point phonons with their ground state (3 atoms, 6×6×6 k-mesh): 18 s on 16 vCPUs (Intel Xeon)"}]}}